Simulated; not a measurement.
{"formula": "Hg2Tl6Sb", "space_group": "P-62m", "property": "optical response and colour of a metal", "method": {"name": "r²SCAN", "program": "dft", "known_error": "In our tests on 21 metals, its reflectance near 633 nm missed the measured one by 4 percentage points in the median, but by 19 to 28 in copper, TiN and AuAl₂, and in an earlier test by 38 in VN."}, "notes": ["The spectrum is that of independent particles, without local fields or spin–orbit coupling. The free electrons' damping isn't calculated, but taken as 0.1 eV. The transitions between bands are smeared by 0.1 eV, and their lifetimes, which would smooth peaks and dips, are left out.", "A reflectance is a flat surface's at normal incidence, and the colour is that of its mirror reflection in daylight. They and ε are means over polarisations. The film is free-standing and has that mean ε, and the sunlight is AM1.5G. The sphere is far smaller than the wavelength, and a value for a range is a mean over photon energy. The dip is the lowest clear local minimum from 390 to 750 nm, and its place is only rough.", "The lowest plasmon is taken as the first energy at which ε₁ rises through zero with an ε₂ under 2, or under 5 if that zero is sharp. The strongest peak of energy loss can lie far higher. Over 8 eV ε₁ often grazes zero, so the plasmon can be many eV wide, and another zero could have counted. Its energy hasn't been tested against measurement."], "structure": {"cell": {"a": 8.507, "c": 4.404}, "sites": [["Hg", "2c", "1/3", "2/3", 0], ["Tl", "3f", 0.266, 0, 0], ["Tl", "3g", 0.6005, 0, 0.5], ["Sb", "1b", 0, 0, 0.5]], "relaxed_in": "r²SCAN", "starting_structure": "a calculated one from the Alexandria database"}, "values": {"unscreened_plasma_energy_of_free_electrons_eV": 4.03, "least_unscreened_plasma_energy_over_polarisations_eV": 3.51, "polarisation_of_plasmon_and_onset": "along c", "lowest_plasmon_eV": 10.11, "interband_onset_eV": null, "reflectance_percent": {"450 nm": 66, "550 nm": 70, "633 nm": 64, "650 nm": 62}, "permittivity_at_633_nm": {"ε1": -5.0, "ε2": 33}, "dip_in_reflectance": {"wavelength_nm": 690, "reflectance_percent": 61}, "interband_ε2": {"0.5 eV": 45, "0.75 eV": 47, "1 eV": 49, "1.25 eV": 44, "1.5 eV": 31, "2 eV": 33, "3 eV": 11, "5 eV": 3.3}, "plasmonic_quality_−ε1/ε2_at_633_nm": 0.15, "colour_CIELAB": {"L*": 86, "a*": -2, "b*": 1, "C*": 3}, "sunlight_absorbed_by_an_opaque_piece_percent": 33, "daylight_through_a_10_nm_film_percent": 16, "width_of_hyperbolic_range_eV": 0.0, "absorption_of_a_small_sphere_in_water_um2_per_um3": {"400 to 700 nm": 12, "700 to 1350 nm": 4.1}, "mean_interband_ε2_from_800_to_2500_nm": 45}, "ground_state": {"method": "r²SCAN", "program": "dft", "energy_above_hull_meV_per_atom": 9, "magnetic_order": "none"}, "notes_on_the_results": {"notes": ["The free electrons' plasma energy is 4.03 eV (3.5 across c and 4.9 along c). The plasmon is given for light polarised along c, where the crystal conducts best. That polarisation's ε₁ first rises through zero at 1.69 eV, but with an ε₂ of 18 that is too damped to count as a plasmon. The lowest zero that is sharp, or has little loss, is the plasmon at 10.11 eV.", "For light polarised along c, the ε₂ of the transitions between bands is already over 1 at 0.3 eV, the lowest energy that is looked at, so no onset is given. A clear window, in which it stays under 1 just above the plasmon, is looked for only where the plasmon lies under 5 eV.", "At 633 nm, by axis, ε is −8.7 + 34i across c and 2.2 + 29i along c. Depending on the polarisation, it reflects 67% across c and 59% along c, a contrast of 8 points.", "The absorption of a small sphere of it in water has no strong, clear peak between 0.5 and 5 eV, but rises to 158 μm² per μm³ by 5 eV. The sphere's plasmon needs ε₁ near −3.5 and a small ε₂.", "From 0.47 eV to 1.13 eV, ε₁ is negative for one polarisation and positive for another, and that is the widest of several such stretches. But to count as hyperbolic it has to be larger in size than ε₂ in both, and no such range is 0.05 eV wide. Within that stretch it comes nearest at 0.89 eV, where ε is 13 + 54i across c and −8.4 + 32i along c."]}, "run_times": {"this_property": ["r²SCAN single point with independent-particle optics (9 atoms, 250 k-points, 144 bands, k·p interpolation between the k-points): 2.6 min on 4 vCPUs (Intel Xeon)."]}}